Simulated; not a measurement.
{"formula": "Hf3AlN", "space_group": "Cmcm", "property": "surface energy and work function", "of": {"face": "(0 1 0)", "termination": "half a plane of Al, with 2 Hf at 1.41 Å beneath it as cut"}, "method": {"name": "r²SCAN on a slab", "program": "dft", "known_error": "In our r²SCAN tests, work functions were 0.2 eV too low on average and up to 0.7 (37 faces of 16 crystals), and five elements' mean surface energies within 21% of measurement; compounds' are untested."}, "notes": ["The surface stress is rough: in our test on one face of a metal, it went from 0.8 to 1.9 N/m with the mesh and the thickness.", "The cut leaves half of one plane on each side, and a face that ends in a whole plane can have very different values.", "The cut breaks 27.3 Hf–Al (2.84 to 2.91 Å) and 13.7 Hf–Hf (3.30 Å) bonds per nm², for the two new faces together.", "The slab is bare and stoichiometric. A learned potential (PET-OMat) chose its cut and starting positions, from which r²SCAN relaxed it. A reconstruction may have been missed, and no other thickness was tried.", "The values leave out spin–orbit coupling."], "values": {"surface_energy_J_per_m2": 2.24, "work_function_eV": 4.76, "tensile_surface_stress_averaged_over_directions_N_per_m": 1.9, "outer_atoms_move_out_from_slab_middle_A": {"Al": 0.01}}, "structure": {"cell": {"a": 3.308, "b": 11.345, "c": 8.856}, "sites": [["Hf", "4c", 0, 0.0434, 0.25], ["Hf", "8f", 0, 0.3714, 0.0421], ["Al", "4c", 0, 0.7468, 0.25], ["N", "4a", 0, 0, 0]], "relaxed_in": "r²SCAN", "starting_structure": "a calculated one from the Materials Project", "slab": {"atoms": 30, "thickness_A": 17.0, "surface_cell": {"a": 3.31, "b": 8.86, "gamma": 90.0}}}, "ground_state": {"method": "r²SCAN", "program": "dft", "energy_above_hull_meV_per_atom": 0, "magnetic_order": "none"}, "notes_on_the_results": {"notes": ["Another cut of this face gives 2.28 J/m²."]}, "run_times": {"this_property": ["The learned potential PET-OMat, first guess at the structure, which DFT may not use (10 atoms): 9 s on 4 vCPUs (AMD EPYC).", "The learned potential PET-OMat, screening and relaxations of candidate slabs, 3 runs (at most 112 atoms): from 38 s (1 face) to 2.5 min (14 faces) on 16 vCPUs, summing to 3.8 min.", "r²SCAN relaxation in a fixed cell, 4 runs (cell with vacuum): from 34 s (30 atoms, 55 k-points, 4 steps) to 94 s (20 atoms, 121 k-points, 6 steps) on 16 vCPUs (AMD EPYC), summing to 4.2 min.", "r²SCAN single point, 7 runs: from 30 s (10 atoms, 1,512 k-points) to 1.8 min (20 atoms, 170 k-points, cell with vacuum) on 16 vCPUs (AMD EPYC), summing to 6.5 min.", "Together these used 3.9 vCPU-hours.", "These runs were for 4 cuts of its faces together."]}}